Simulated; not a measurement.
{"formula": "Ba2CuRhO6", "space_group": "C2/m", "property": "Bader charges", "method": {"name": "r²SCAN, with Bader's analysis of the density", "program": "our DFT code", "known_error": "In our tests on over 100 crystals, our DFT code's and VASP's mean charges of an element differed by 0.01 e in the median, and by about 0.3 e at most, in perchlorates, where our DFT code's match a calculation with all the electrons."}, "notes": ["Sites are numbered by element in the order of the structure's list, and are given only where an element's atoms differ by 0.05 e or more.", "A Bader charge is not an oxidation state: in a salt it's usually smaller, and in an alloy it also counts how the atoms share the space.", "Our own script averages the atoms' charges, and gives any maximum of the density on a bond between two like atoms of a non-metal or metalloid to those atoms.", "Electrons between the atoms, as in an electride, count as an atom's unless the density has a maximum there.", "The remaining notes are on the crystal's structure and ground state.", "Without a U, r²SCAN can turn an insulating oxide or halide with moments into a metal.", "r²SCAN can give a metal moments that are too large, or that the real one lacks, and can choose the wrong order."], "caution": "The crystal's structure or ground state is in some doubt; see the notes after the results.", "values": {"mean_charges_e": {"Ba": 1.62, "Cu": 1.33, "Rh": 1.81, "O": -1.06}, "charges_of_unlike_sites_e": {"Rh1": 1.86, "Rh2": 1.75}, "mean_basin_volumes_Å3": {"Ba": 21.6, "Cu": 7.9, "Rh": 9.8, "O": 12.2}}, "structure": {"cell": {"a": 9.92, "b": 5.727, "c": 9.987, "beta": 109.16}, "sites": [["Ba", "4i", 0.124, 0, 0.3798], ["Ba", "4i", 0.2906, 0, 0.8612], ["Cu", "4i", 0.4058, 0, 0.2239], ["Rh", "2a", 0, 0, 0], ["Rh", "2d", 0, 0.5, 0.5], ["O", "4i", 0.1935, 0, 0.1365], ["O", "4i", 0.3938, 0, 0.6357], ["O", "8j", 0.0572, 0.2422, 0.8912], ["O", "8j", 0.121, 0.2686, 0.6245]], "relaxed_in": "r²SCAN", "starting_structure": "a calculated one from the Alexandria database"}, "ground_state": {"method": "r²SCAN", "program": "our DFT code", "energy_above_hull_meV_per_atom": 32, "magnetic_order": "ferromagnetic", "kind_of_order_is_decided_in_this_method": false}, "notes_on_the_results": {"notes": ["The remaining notes are on the crystal's structure and ground state.", "The crystal's relaxation began in space group R-3m with 20 atoms in the primitive cell, and didn't keep that symmetry.", "The magnetic order is undecided, since the lowest states are too close to rank with confidence.", "The ground state leaves out spin–orbit coupling, which is strong on Rh, and can change or remove the moments, and with them the order and any gap."]}, "run_times": {"this_property": ["Our DFT code, r²SCAN single point with Bader charges (80 atoms, 108 k-points, spin-polarised): 32 min on 16 vCPUs (Intel Xeon)."]}}